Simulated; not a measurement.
{"material": "P-31m Ta₂N(10-10) on I4/mmm TiGa₃(112)", "family": "joints between two conductors", "design": {"substrate": "TiGa3", "film": "Ta2N", "fit": 1}, "method": "One abrupt interface between two stoichiometric slabs in vacuum, at 0 K, with the film strained to the substrate. Indices are on the axes of each space group's standard setting. Each crystal was relaxed beforehand in r²SCAN+rVV10 in VASP. The learned potential PET-MAD ranked its faces and endings, and with D3 chose the arrangement, and but for magnetic metals and some other magnets set the film's thinning and inner displacements and each slab's far face, which DFT holds as they are. r²SCAN+rVV10 in our DFT code (PAW, 480 eV, dipole correction) relaxed up to 6 Å on each side of the interface, and the same atoms of each slab alone, for up to three pairs of endings. The values are those of the pair with the highest work of separation less the cost of its two cuts, which is the potential's less what the bare slabs gain in DFT.", "check_against_measurements": {"summary": "The works were compared with published values for 30 pairs. The 6 pairs of solid elements, whose values rest on estimated surface energies, were 0.27 J/m² off (root mean square), but the 24 of a metal on a carbide, nitride or boride, mostly measured as liquid drops and then raised by 28% (the median by which the solid metals' calculated surface energies exceed their liquids' measured surface tensions), were 1.3 J/m² too high on average, and their differences hardly beat predicting none (1.15 against 1.26 J/m²). The work functions of 41 faces, nearly all of elements, were 0.31 eV off, and 0.11 eV too low on average. Works between other compounds, and the distance, are unchecked. About a fifth of the library was added after this comparison: most of its magnets, ordered alloys and semimetals, every crystal of over 24 atoms, and those with Pr, Nd or a noble gas.", "properties": {"work of separation": {"bar": "missed, with an error in a change of 1.18 J/m², against a bar of 0.45 and 1.44 for predicting no change", "least_change_taken_as_resolved": "1.45 J/m²"}, "contact potential": {"bar": "missed, with an error in a change of 0.41 eV, against a bar of 0.30 and 0.82 for predicting no change", "least_change_taken_as_resolved": "0.45 eV"}}}, "warnings": ["Nothing tests how far the two crystals would react in time, or whether this interface could be grown. Other faces, endings or oxygen contents can give very different values."], "substrate": {"formula": "TiGa3", "space_group": "I4/mmm", "lattice_lengths_A": [3.751, 3.751, 8.709], "face": "(112)", "cells_in_the_ending": 1, "outer_planes_before_relaxing": "TiGa₃, TiGa₃ at 2.3 Å", "on_the_relaxed_bare_face": "each element's outermost atom lies at a depth of 0.0 Å for Ga and 0.4 Å for Ti", "bare_work_function_eV": 4.14}, "film": {"formula": "Ta2N", "space_group": "P-31m", "lattice_lengths_A": [5.279, 5.279, 4.923], "face": "(10-10)", "cells_in_the_ending": 1, "outer_planes_before_relaxing": "Ta₂N, Ta₂N at 1.5 Å", "on_the_relaxed_bare_face": "each element's outermost atom lies at a depth of 0.0 Å for N and 0.1 Å for Ta", "note": "The lattice lengths are the unstrained crystal's, and the bare levels the strained film's.", "bare_work_function_eV": 4.26}, "fit": "1 cell of Ta₂N(10-10) on 1 of TiGa₃(112), with [0001] along [11-1], in 27.0 Å² and 51 atoms; the film is strained by +3.6% and +0.5% in the plane and −2.0% along its normal", "values": {"work_of_separation_J_per_m2": 3.68, "shortest_distance_across_A": 2.09, "contact_potential_eV": 0.12}, "standard_errors": {}, "definitions": {"work_of_separation_J_per_m2": "The energy to part the interface into two relaxed slabs, with the film still strained.", "shortest_distance_across_A": "The shortest distance between an atom of the substrate and one of the film.", "contact_potential_eV": "The film's work function less the substrate's, on the bare faces that join."}, "search": ["the learned potential PET-MAD, with D3's dispersion, relaxed 32 placings, and has a work of separation of 3.87 J/m² for this one", "TiGa₃ ends, before relaxing and in one cell of its face, in TiGa₃, TiGa₃ at 2.3 Å", "Ta₂N ends, before relaxing and in one cell of its face, in Ta₂N, Ta₂N at 1.5 Å"], "other_endings": [], "bonding": "shortest distance across 2.09 Å (N–Ti, the film's atom first); contacts within 1.17 times their covalent radii and 0.7 Å of both atoms' shortest: N–Ti 3.7 per nm² at 2.09 Å, Ta–Ga 22.2 per nm² at 2.65–3.34 Å", "structure": {"cell_A": [[5.098, 0.0, 0.0], [0.0, 5.304, 0.0], [0.0, 0.0, 38.4]], "symbols": "Ti Ga Ga Ga Ti Ga Ga Ga Ti Ga Ga Ga Ti Ga Ga Ga Ti Ga Ga Ga Ti Ga Ga Ga Ta Ta N Ta Ta N Ta Ta N Ta Ta N Ta Ta N Ta Ta N Ta Ta N Ta Ta N Ta Ta N", "substrate_atoms": 24, "positions_from_the_learned_potential_A": [[3.32, 2.65, 6.8], [3.0, 5.3, 6.5], [0.69, 1.39, 6.63], [0.69, 3.91, 6.64], [4.63, 5.3, 8.82], [4.71, 2.65, 8.96], [2.12, 3.98, 8.91], [2.12, 1.32, 8.91], [0.96, 2.65, 11.17], [0.96, 0.0, 11.17], [3.51, 1.33, 11.17], [3.51, 3.98, 11.17], [2.36, 0.0, 13.44], [2.38, 2.65, 13.4], [4.91, 3.98, 13.42], [4.91, 1.31, 13.42], [3.77, 2.65, 15.64], [3.68, 5.27, 15.73], [1.2, 1.32, 15.63], [1.2, 4.02, 15.68], [5.05, 5.26, 17.99], [0.39, 2.6, 17.78], [2.52, 4.18, 18.22], [2.82, 1.49, 17.88], [4.31, 3.21, 31.76], [1.3, 1.33, 31.77], [0.25, 4.93, 31.9], [1.58, 4.01, 30.43], [4.03, 0.52, 30.43], [2.8, 2.27, 30.54], [1.53, 1.41, 28.95], [4.07, 3.13, 28.95], [0.25, 4.92, 28.94], [4.08, 0.49, 27.43], [1.53, 4.05, 27.43], [0.25, 2.28, 27.43], [1.56, 1.38, 25.95], [4.04, 3.16, 25.95], [2.8, 4.93, 25.95], [1.53, 4.05, 24.46], [4.08, 0.49, 24.46], [0.25, 2.28, 24.47], [4.07, 3.14, 22.96], [1.54, 1.4, 22.98], [0.26, 4.92, 22.94], [1.57, 4.04, 21.45], [4.03, 0.49, 21.47], [2.81, 2.28, 21.42], [1.4, 1.37, 20.1], [4.24, 3.14, 20.05], [0.24, 4.93, 20.03]], "relaxed_positions_A": [[3.32, 2.65, 6.8], [3.0, 5.3, 6.5], [0.69, 1.39, 6.63], [0.69, 3.91, 6.64], [4.63, 5.3, 8.82], [4.71, 2.65, 8.96], [2.12, 3.98, 8.91], [2.12, 1.32, 8.91], [0.96, 2.65, 11.17], [0.96, 0.0, 11.17], [3.51, 1.33, 11.17], [3.51, 3.98, 11.17], [2.35, -0.0, 13.44], [2.36, 2.65, 13.4], [4.9, 3.98, 13.44], [4.9, 1.33, 13.42], [3.76, 2.63, 15.64], [3.68, 5.27, 15.74], [1.18, 1.31, 15.65], [1.2, 4.0, 15.7], [5.04, 5.28, 18.04], [0.37, 2.61, 17.78], [2.54, 4.18, 18.21], [2.82, 1.5, 17.89], [4.31, 3.2, 31.82], [1.3, 1.32, 31.83], [0.25, 4.92, 31.96], [1.58, 4.0, 30.49], [4.03, 0.51, 30.49], [2.81, 2.26, 30.6], [1.53, 1.4, 29.01], [4.07, 3.13, 29.01], [0.26, 4.92, 29.0], [4.08, 0.48, 27.49], [1.53, 4.04, 27.49], [0.26, 2.27, 27.49], [1.56, 1.37, 26.01], [4.04, 3.15, 26.01], [2.81, 4.92, 26.01], [1.53, 4.04, 24.51], [4.07, 0.49, 24.5], [0.25, 2.27, 24.51], [4.07, 3.14, 23.0], [1.55, 1.39, 23.03], [0.25, 4.92, 23.0], [1.57, 4.05, 21.5], [4.05, 0.48, 21.49], [2.81, 2.26, 21.46], [1.41, 1.37, 20.13], [4.24, 3.14, 20.1], [0.25, 4.92, 20.08]], "largest_force_eV_per_A": 0.018}, "run_times": ["structure search with the learned potential PET-MAD and D3 (51 atoms): 199 s on 16 vCPUs (AMD EPYC).", "r²SCAN+rVV10 relaxation of a slab in our DFT code, 3 runs (24 to 51 atoms): 36 to 82 s each on 16 vCPUs (AMD EPYC).", "r²SCAN+rVV10 single point of a slab in our DFT code, 3 runs (24 to 51 atoms): 19 to 66 s each on 16 vCPUs (AMD EPYC)."]}